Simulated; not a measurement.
{"formula": "YCrNpO6", "space_group": "P-31c", "property": "refractive index and optical absorption", "method": {"name": "r²SCAN by independent particles, moved to HSE06's gap, without excitons, local fields, phonons or spin–orbit coupling", "program": "dft", "known_error": "We have no test on magnets, and in our tests on 54 other crystals with direct gaps over 1.2 eV, it missed the refractive index measured below the gap by 3% on average."}, "notes": ["Spin–orbit coupling, which is left out, splits a partly filled f shell, and may change the gap and this spectrum markedly.", "The onsets share the error of HSE06's gap. We have no test on such magnets, and in our tests on four magnetic dioxides of actinides HSE06 missed the measured gap by 0.3 eV on average.", "The remaining notes are on the crystal's structure and ground state.", "A partly filled 5f shell has several states in r²SCAN, and a calculation can end in one that is up to 0.1 eV per atom above the lowest, with another gap and another ranking of the magnetic orders.", "The ground state's moments on neptunium are the spins alone, without the orbital moments that spin–orbit coupling brings. The real moments on neptunium, and their order, may be quite different, or they may vanish.", "r²SCAN puts the filled 5f levels of neptunium too high and the empty ones too low, so the real gap may be much wider than r²SCAN's, as it was by 1.5 to 2 eV in our tests of three dioxides.", "With spin–orbit coupling a gap in r²SCAN is usually too narrow, so it needn't be nearer the real one than the gap without.", "r²SCAN can choose the wrong magnetic order, or give one to a crystal that really has none."], "caution": "Some of these results are doubtful; see the notes after them.", "structure": {"cell": {"a": 5.272, "c": 9.734}, "sites": [["Y", "2b", 0, 0, 0], ["Cr", "2c", "1/3", "2/3", 0.25], ["Np", "2d", "2/3", "1/3", 0.25], ["O", "12i", 0.0131, 0.3587, 0.1385]], "relaxed_in": "r²SCAN", "starting_structure": "a calculated one from the Alexandria database"}, "values": {"refractive_index_at_long_wavelengths": 2.2, "electronic_permittivity": 4.82, "refractive_index_at_589_nm": 2.3, "refractive_index_at_589_nm_by_polarisation": {"across c": 2.39, "along c": 2.09}, "birefringence_at_long_wavelengths": 0.239, "birefringence_at_589_nm": 0.296, "abbe_number": 14, "onset_of_direct_absorption_at_1_per_μm_eV": 3.1, "onset_above_band_gap_eV": 0.16, "onset_of_direct_absorption_at_10_per_μm_eV": 3.35, "direct_absorption_at_589_nm_per_μm": 0, "efficiency_of_an_ideal_solar_cell_0.5_μm_thick_by_direct_absorption_percent": 3.4}, "ground_state": {"method": "r²SCAN", "program": "dft", "energy_above_hull_meV_per_atom": 27, "magnetic_order": "ferromagnetic", "kind_of_order_is_decided_in_this_method": false}, "notes_on_the_results": {"notes": ["Every transition is moved up by 1.54 eV, which makes the least direct gap 3.06 eV, as in HSE06. The band gap in HSE06 is 2.94 eV, and without phonons nothing is absorbed between the two.", "The transition across r²SCAN's least direct gap, at Γ, is weak: its Kane energy 2|p|²/m is 0.04 eV, as a mean over polarisations (0.04 across c and 0.03 along c). Several states lie at each end, and the Kane energy is summed over those at one end. No transition at that point up to 3.0 eV higher has a mean Kane energy of 1 eV.", "The polarisations' onsets lie close together: their spread, from where one reaches 1 per μm to where all do, is 0.01 eV.", "Up to 10 eV, the mean ε₂, smoothed by 0.1 eV, has peaks of 2.9 at 4.0 eV, 5.4 at 6.8 eV and 5.8 at 8.8 eV.", "Sunlight (AM1.5G) offers 2.2 mA/cm² above the band gap of 2.94 eV, of which a film 500 nm thick on a mirror, with no reflection at its front, absorbs 1.4 by direct transitions. With only the radiative loss of a perfect absorber with that gap, a film's efficiency would be 3.4%. That is as uncertain as the absorption near the edge.", "The shift exceeds the gap that it corrects, so the strength of the absorption near the edge is uncertain. Where that absorption is strong, the index is uncertain too, even at long wavelengths. In a magnet one shift for all transitions is crude, and those within an ion's own shell, which colour many such crystals, are missing. With Np, spin–orbit coupling could lower the edge by anything from almost nothing to about 1.2 eV, and no value from this spectrum is corrected for that. If p, d or f levels of Np form a band edge, spin–orbit coupling mixes them, which can brighten a weak or forbidden transition, though not one that parity forbids. r²SCAN misplaces the f levels of Np, so the transitions from or to them are unreliable.", "The remaining notes are on the crystal's structure and ground state.", "The magnetic order is undecided, since the lowest states are too close to rank with confidence.", "The gap depends on the order: in r²SCAN and on the same k-points, another state, with opposed spins and no net moment, has a gap that is 0.11 eV wider."]}, "run_times": {"this_property": ["HSE06 single point with band energies, 2 runs (18 atoms, 48 k-points, bands at 3 k-points, spin-polarised): 2.6 to 4.8 min each on 16 vCPUs (Intel Xeon).", "PBEsol+U single point, 2 runs (18 atoms, 12 k-points, spin-polarised): 12 to 13 s each on 4 vCPUs (Intel Xeon).", "PBEsol+U search for the lowest filling of the orbitals (18 atoms, 12 k-points, spin-polarised, light settings): 1.9 min on 4 vCPUs (Intel Xeon).", "r²SCAN single point with independent-particle optics, 2 runs (18 atoms, 196 k-points, spin-polarised): 20 s (1 k-point for the optics, 70 empty bands) and 5.8 min (96 empty bands, k·p interpolation between the k-points) on 16 vCPUs.", "Together these used 3.8 vCPU-hours."]}}